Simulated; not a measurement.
{"formula": "SrAuSi2", "space_group": "P2_1/m", "property": "relaxed structure and formation energy", "method": {"name": "r²SCAN", "program": "our DFT code", "known_error": "On alloys and other crystals with few anions or none in our tests, it missed measured formation enthalpies by 0.05 eV per atom and volumes by 1.5% on average. Its competing phases and elements may have used any of our builds. Put on one zero, their energies agreed within 0.13 meV per atom in nine of ten, but about one magnetic run in fifty ended in another state."}, "notes": ["A learned potential took the relaxation's first steps, and DFT finished it. No distortion of lower symmetry was looked for, except any that an order of spins or orbitals brings, so the crystal may be unstable against one.", "The values with spin–orbit coupling rest on a further run, with no atom moved. All the others leave it out. In our tests on six compounds, our DFT code and VASP differed by 0.01 eV per atom on average in the coupling's effect on the formation energy.", "The hull is built from a list of measured and predicted phases of these elements, in the same method. Most of those were relaxed by a learned potential and then loosely by DFT, which in a few left the potential's cell as it was.", "In our tests the cohesive energies of 22 transition metals missed by 0.4 eV per atom on average, and a compound carries its elements' errors in proportion.", "The states at the Fermi level are averaged over about 0.1 eV.", "A label such as Si1 counts that element's sites, in the structure's order.", "The formation energy is relative to fcc Sr (ferromagnetic in r²SCAN, unlike the real metal; the moments lower that metal by about 8 meV per Sr atom), fcc Au and diamond Si.", "Our list of phases has no other structure of this formula, so none was compared."], "structure": {"cell": {"a": 4.502, "b": 4.034, "c": 9.429, "beta": 100.84}, "sites": [["Sr", "2e", 0.0793, 0.25, 0.2015], ["Au", "2e", 0.3832, 0.25, 0.6608], ["Si", "2e", 0.467, 0.25, 0.9307], ["Si", "2e", 0.8173, 0.25, 0.5116]], "relaxed_in": "r²SCAN", "before_relaxation": {"source": "a calculated one from the Alexandria database", "space_group": "P2_1/m", "cell": {"a": 4.472, "b": 4.244, "c": 9.294, "beta": 103.17}, "sites": [["Sr", "2e", 0.0991, 0.25, 0.2069], ["Au", "2e", 0.3419, 0.25, 0.6563], ["Si", "2e", 0.4687, 0.25, 0.9342], ["Si", "2e", 0.7684, 0.25, 0.5034]]}}, "values": {"formation_energy_eV_per_atom": -0.48, "energy_above_hull_meV_per_atom": 87, "cohesive_energy_eV_per_atom": 4.12, "band_gap_eV": 0.0, "states_at_fermi_level_per_eV_per_atom": 0.23, "unenhanced_sommerfeld_coefficient_mJ_per_K2_per_mol_of_atoms": 0.54, "density_g_per_cm3": 6.73, "volume_Å3_per_atom": 21.02, "magnetic_order": "none", "formation_energy_with_spin_orbit_eV_per_atom": -0.496, "band_gap_with_spin_orbit_eV": 0.0, "states_at_fermi_level_with_spin_orbit_per_eV_per_atom": 0.24, "dimensions_of_bonding": 3, "is_polar": false, "nearest_neighbours_Å": {"Si–Si": 2.39, "Au–Si": 2.5, "Sr–Au": 3.23}, "neighbours": {"Sr": "4 Au (2 at 3.23 and 2 at 3.33 Å) and 9 Si at 3.24 to 3.39 Å [1 more Si at 3.99 Å]", "Au": "5 Si at 2.50 to 2.67 Å and 4 Sr (2 at 3.23 and 2 at 3.33 Å)", "Si1": "2 Si at 2.39 Å, 1 Au at 2.50 Å and 6 Sr at 3.24 to 3.39 Å", "Si2": "4 Au (1 at 2.61, 2 at 2.64 and 1 at 2.67 Å), 2 Si at 2.64 Å and 3 Sr (2 at 3.34 and 1 at 3.35 Å) [1 more Sr at 3.99 Å]"}, "shortest_distances_of_other_pairs_Å": {"Au–Au": 3.95}, "lowest_mixture_of_other_formulas": [{"formula": "Sr2AuSi3", "space_group": "Fmmm", "share_of_atoms": 0.6, "formation_energy_eV_per_atom": -0.692, "structure_is_from": "OQMD"}, {"formula": "SrAu3Si", "space_group": "P4/nmm", "share_of_atoms": 0.25, "formation_energy_eV_per_atom": -0.606, "structure_is_by_analogy": true}, {"formula": "Si", "share_of_atoms": 0.15}], "energy_above_that_mixture_meV_per_atom": 87}, "notes_on_the_results": {"notes": ["No moments survive from a start with parallel spins."]}, "run_times": {"relaxation_and_ground_state": ["The learned potential PET-MAD, first guess at the structure, which DFT may not use (8 atoms): 11 s on 4 vCPUs (AMD EPYC).", "Our DFT code, r²SCAN single point, 3 runs (8 atoms): from 10 s (48 k-points, spin-polarised) to 13 s (196 k-points, light settings) on 4 vCPUs, summing to 35 s.", "Our DFT code, r²SCAN single point (8 atoms, 528 k-points): 12 s on 16 vCPUs (AMD EPYC).", "Our DFT code, r²SCAN relaxation (8 atoms, 224 k-points, 9 steps): 19 s on 16 vCPUs (AMD EPYC).", "Our DFT code, r²SCAN single point with band energies (8 atoms, 270 k-points, bands at 378 k-points): 14 s on 16 vCPUs (AMD EPYC).", "Our DFT code, r²SCAN single point with density of states (8 atoms, 147 k-points, 1,176-point k-mesh for the density of states): 8 s on 16 vCPUs (AMD EPYC).", "Our DFT code, r²SCAN+SOC single point with density of states (8 atoms, 147 k-points, 1,176-point k-mesh for the density of states): 16 s on 16 vCPUs (AMD EPYC).", "Together these used 21 vCPU-minutes."]}}